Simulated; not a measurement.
{"formula": "KTlGeTe3", "space_group": "P-1", "property": "relaxed structure and formation energy", "method": {"name": "r²SCAN+rVV10", "program": "our DFT code"}, "notes": ["The values with spin–orbit coupling rest on a further run, with no atom moved. All the others leave it out. In our tests on six compounds, our DFT code and VASP differed by 0.01 eV per atom on average in the coupling's effect on the formation energy.", "The hull is built from a list of measured and predicted phases of these elements, in the same method. Most of those were relaxed by a learned potential and then loosely by DFT, which in a few left the potential's cell as it was.", "Without spin–orbit coupling, which lowers free atoms of Tl, Pb, Bi and Po, the cohesive energy is too high.", "A label such as Te1 counts that element's sites, in the structure's order.", "The formation energy is relative to bcc K, hcp Tl, diamond Ge and trigonal Te.", "Our list of phases has no other structure of this formula, so none was compared.", "Without spin–orbit coupling, a narrow gap in r²SCAN+rVV10 of a compound of Sb, Te, Hg or Tl can be too wide as well as too narrow."], "caution": "Some of these results are doubtful; see the notes after them.", "structure": {"cell": {"a": 6.978, "b": 7.206, "c": 9.177, "alpha": 76.44, "beta": 77.36, "gamma": 73.43}, "sites": [["K", "2i", 0.1601, 0.4977, 0.1828], ["Tl", "2i", 0.3299, 0.787, 0.4302], ["Ge", "2i", 0.1474, 0.9496, 0.8183], ["Te", "2i", 0.1875, 0.1989, 0.5709], ["Te", "2i", 0.2403, 1.0261, 0.0614], ["Te", "2i", 0.3223, 0.5956, 0.7864]], "relaxed_in": "r²SCAN+rVV10", "before_relaxation": {"source": "a calculated one from the Open Quantum Materials Database", "space_group": "P-1", "cell": {"a": 7.15, "b": 7.589, "c": 9.449, "alpha": 77.19, "beta": 76.33, "gamma": 68.71}, "sites": [["K", "2i", 0.1943, 0.4602, 0.1654], ["Tl", "2i", 0.3437, 0.8146, 0.4232], ["Ge", "2i", 0.1361, 0.9537, 0.8164], ["Te", "2i", 0.1543, 0.2103, 0.5875], ["Te", "2i", 0.2545, 0.9883, 0.0578], ["Te", "2i", 0.3061, 0.6043, 0.7656]]}}, "values": {"formation_energy_eV_per_atom": -0.479, "energy_above_hull_meV_per_atom": 23, "cohesive_energy_eV_per_atom": 2.95, "band_gap_eV": 0.56, "gap_is_direct": false, "least_direct_gap_eV": 0.64, "density_g_per_cm3": 5.47, "volume_Å3_per_atom": 35.35, "magnetic_order": "none", "formation_energy_with_spin_orbit_eV_per_atom": -0.459, "band_gap_with_spin_orbit_eV": 0.52, "least_direct_gap_with_spin_orbit_eV": 0.59, "dimensions_of_bonding": 3, "is_polar": false, "nearest_neighbours_Å": {"Ge–Te": 2.55, "Tl–Te": 3.23, "K–Te": 3.53}, "neighbours": {"K": "7 Te at 3.53 to 3.87 Å, 1 Ge at 3.95 Å and 1 Tl at 3.96 Å [1 more Te at 4.27 Å]", "Tl": "6 Te at 3.23 to 3.75 Å, 1 Ge at 3.85 Å and 1 K at 3.96 Å [1 more Te at 4.46 Å]", "Ge": "4 Te at 2.55 to 2.67 Å [GeTe₄ tetrahedron, angles 94 to 117°]", "Te1": "1 Ge at 2.56 Å, 3 Tl (1 at 3.32, 1 at 3.40 and 1 at 3.58 Å) and 2 K at 3.56 and 3.72 Å", "Te2": "2 Ge at 2.66 and 2.67 Å (86° apart), 1 Tl at 3.52 Å and 2 K at 3.68 and 3.87 Å", "Te3": "1 Ge at 2.55 Å, 2 Tl at 3.23 and 3.75 Å and 3 K (1 at 3.53, 1 at 3.54 and 1 at 3.56 Å)"}, "shortest_distances_of_other_pairs_Å": {"Ge–Ge": 3.63}, "lowest_mixture_of_other_formulas": [{"formula": "K2GeTe3", "space_group": "Cmce", "share_of_atoms": 0.5, "formation_energy_eV_per_atom": -0.757, "structure_is_by_analogy": true}, {"formula": "Tl2GeTe3", "space_group": "Pnma", "share_of_atoms": 0.5, "formation_energy_eV_per_atom": -0.247, "structure_is_from": "the Materials Project"}], "energy_above_that_mixture_meV_per_atom": 23}, "notes_on_the_results": {"notes": ["DFT reaches this structure both by itself and after a learned potential has taken the relaxation's first steps. No distortion of lower symmetry was looked for, except any that an order of spins or orbitals brings, so the crystal may be unstable against one.", "With a gap as narrow as this crystal's, r²SCAN+rVV10 can put the wrong valley lowest, as it does in Ge.", "Through its 6 Te, Tl shares edges with 3 Tl and 2 Ge, and corners with 2 Tl (Tl–Te–Tl 177°) and 3 Ge. Through its 4 Te, Ge shares edges with 2 Tl and 1 Ge, and corners with 3 Tl. That count leaves out K.", "No moments survive from a start with parallel spins.", "The band gap is indirect, from the zone-boundary point k = (0.5, 0.5, 0.5) to a point near k = (0.35, 0.31, −0.17). The least direct gap lies at a point near k = (0.46, 0.38, −0.3). Here k is in the reciprocal axes of the conventional cell.", "Spin–orbit coupling changes the gap by at most a third, and on average narrows the direct gaps by under a third of the least one, so the bands are taken not to be inverted by it."], "on_the_method": {"known_error": "On compounds with a large volume per atom in our tests, it missed measured formation enthalpies by 0.06 eV per atom and volumes by 1.7% on average. Its competing phases and elements may have used any of our builds. Put on one zero, their energies agreed within 0.13 meV per atom in nine of ten, but about one magnetic run in fifty ended in another state."}}, "run_times": {"relaxation_and_ground_state": ["The learned potential PET-MAD, first guess at the structure, which DFT may not use (12 atoms): 10 s on 4 vCPUs (AMD EPYC).", "Our DFT code, r²SCAN+rVV10 single point, 2 runs (12 atoms, spin-polarised): 12 s (24 k-points) and 16 s (36 k-points) on 16 vCPUs (Intel Xeon).", "Our DFT code, r²SCAN+rVV10 single point (12 atoms, 32 k-points): 26 s on 4 vCPUs (Intel Xeon).", "Our DFT code, r²SCAN+rVV10 relaxation, 5 runs (12 atoms): from 13 s (36 k-points, 2 steps) to 90 s (48 k-points, 16 steps) on 16 vCPUs (Intel Xeon), summing to 3.1 min.", "Our DFT code, r²SCAN+rVV10 single point with band energies, 3 runs (12 atoms, 60 k-points): from 14 s (bands at 37 k-points) to 35 s (bands at 180 k-points) on 16 vCPUs (Intel Xeon), summing to 63 s.", "Our DFT code, r²SCAN+rVV10+SOC single point with band energies, 2 runs (12 atoms, 32 k-points): 26 s (with a search for the band edges over many further k-points) and 36 s (bands at 16 k-points) on 16 vCPUs (Intel Xeon).", "Together these used 94 vCPU-minutes."]}}